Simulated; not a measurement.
{"formula": "Na2Ag2PuTe4", "space_group": "C2/m", "property": "electric field gradients and quadrupole couplings", "method": {"name": "r²SCAN+rVV10", "program": "dft", "known_error": "In our tests on 74 crystals, none a known magnet or with a U, 83 quadrupole couplings lay typically 10% from the measured ones, but small ones can be far off, and in four salts with nearly degenerate d orbitals Fe's Mössbauer splittings were mostly 1.6 to 3 times too large."}, "notes": ["The gradients are for atoms at rest. Vzz is the tensor's principal value of largest size. A coupling is the size of eQVzz/h, for the isotope's tabulated quadrupole moment Q (Stone, IAEA, INDC(NDS)-0833, 2021). A site's number counts its element's sites in the structure's order.", "Spin–orbit coupling is left out, which can move the gradients at and beside Pu and Te. In our tests it moved some heavy elements' by next to nothing, and Bi's in Bi₂Se₃ by over half.", "The gradients are those of the magnetic state, whose order, uneven filling of the orbitals or slight distortion can give a site a gradient or an asymmetry that the structure's symmetry forbids. Where it makes a site's atoms differ, the largest is given. An NQR line leaves out the hyperfine field of that order, which would split it.", "The remaining notes are on the crystal's structure and ground state.", "A partly filled 5f shell has several states in r²SCAN, and a calculation can end in one that is up to 0.1 eV per atom above the lowest, with another gap and another ranking of the magnetic orders. In our tests, r²SCAN's volumes for metals with moments on plutonium ran from 6% too small to 10% too large.", "The ground state's moments on plutonium are the spins alone, without the orbital moments that spin–orbit coupling brings. The real moments on plutonium, and their order, may be quite different, and in many such metals they vanish.", "DFT can miss strong correlation in the 5f bands of plutonium, so the real states at the Fermi level may be quite different.", "r²SCAN+rVV10 can give a metal moments that are too large, or that the real one lacks, and can choose the wrong order."], "caution": "Some of these results are doubtful; see the notes after them.", "structure": {"cell": {"a": 15.746, "b": 4.362, "c": 8.084, "beta": 113.81}, "sites": [["Na", "4i", 0.129, 0, 0.5716], ["Ag", "4i", 0.3131, 0, 0.0024], ["Pu", "2a", 0, 0, 0], ["Te", "4i", 0.2125, 0, 0.236], ["Te", "4i", 0.4963, 0, 0.2635]], "relaxed_in": "r²SCAN+rVV10", "starting_structure": "a calculated one from the Alexandria database"}, "values": {"sites": {"Na": {"Vzz_1e21_V_per_m2": 0.39, "asymmetry": 0.31, "Vzz_axis": "towards a neighbouring Te", "isotope": "23Na", "quadrupole_coupling_size_MHz": 0.977, "highest_NQR_line_MHz": 0.496}, "Ag": {"Vzz_1e21_V_per_m2": 1.13, "asymmetry": 0.31}, "Pu": {"Vzz_1e21_V_per_m2": null}, "Te1": {"Vzz_1e21_V_per_m2": -20.1, "asymmetry": 0.11}, "Te2": {"Vzz_1e21_V_per_m2": 10.8, "asymmetry": 0.04}}}, "ground_state": {"method": "r²SCAN+rVV10", "program": "dft", "energy_above_hull_meV_per_atom": 18, "magnetic_order": "antiferromagnetic"}, "notes_on_the_results": {"notes": ["In 10²¹ V/m², Vzz comes out as +25.7 (asymmetry 0.21) at Pu. That isn't given as a value, since the f shell may be partly filled, and this calculation can't be relied on for which of its orbitals are filled.", "At Ag, Te1 and Te2, a coarser mesh of k-points may change the gradient by up to a quarter, or by 0.04 × 10²¹ V/m² where it is small.", "The remaining notes are on the crystal's structure and ground state.", "Spin–orbit coupling takes the ground state's density of states at the Fermi level from 0.30 to 0.39 per eV per atom."]}, "run_times": {"this_property": ["r²SCAN+rVV10 single point with electric field gradients, 2 runs (18 atoms, spin-polarised): 4.7 min (225 k-points) and 8.3 min (432 k-points) on 16 vCPUs (Intel Xeon)."]}}